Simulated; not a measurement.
{"formula": "MnSnTeO6", "space_group": "P-31c", "property": "band gap and magnetic moments under pressure", "method": {"name": "r²SCAN+U (U = 1.7 eV on Mn), from cells of slightly less and more volume with the shape and atoms relaxed, at 0 K", "program": "dft", "known_error": "In our tests of r²SCAN on nine mostly stiff crystals without moments, the gap's dE/d ln V was on average 1.0 eV from the measured one and its dE/dP 7 meV per GPa, though a soft crystal's error per GPa can be many times that, and those tests say nothing of a magnet's slopes."}, "notes": ["The slopes leave out spin–orbit coupling, which can change them.", "The remaining notes are on the crystal's structure and ground state.", "In our tests on oxides of divalent Mn or Ni, the gap in r²SCAN with a U was mostly too narrow, by up to 1.8 eV.", "r²SCAN+U can choose the wrong magnetic order, or give one to a crystal that really has none."], "caution": "The crystal's structure or ground state is in some doubt; see the notes after the results.", "structure": {"cell": {"a": 5.244, "c": 9.256}, "sites": [["Mn", "2b", 0, 0, 0], ["Sn", "2c", "1/3", "2/3", 0.25], ["Te", "2d", "2/3", "1/3", 0.25], ["O", "12i", 0.019, 0.3661, 0.6344]], "relaxed_in": "r²SCAN+U (U = 1.7 eV on Mn)", "starting_structure": "a calculated one from the Alexandria database"}, "values": {"gap_slope_with_pressure_meV_per_GPa": -29.3, "gap_slope_with_log_volume_eV": 3.36, "least_direct_gap_slope_with_log_volume_eV": 3.36, "log_moment_slope_with_log_volume": 0.05, "hydrostatic_bulk_modulus_GPa": 115}, "ground_state": {"method": "r²SCAN+U", "program": "dft", "energy_above_hull_meV_per_atom": 49, "band_gap_eV": 1.99, "band_gap_with_spin_orbit_eV": 2.0, "magnetic_order": "antiferromagnetic"}, "notes_on_the_results": {"notes": ["With 2% less and more volume (steps of 0.02 in ln V), and the shape and atoms relaxed, in the same magnetic order, the pressure changes by +2.41 and −2.18 GPa, which is a bulk modulus of 115 GPa. Each 1% of volume changes a by 0.17% and c by 0.67%.", "The r²SCAN+U gap changes by −69 meV when squeezed and by +66 meV when stretched, so dE/d ln V is 3.36 eV and dE/dP is −29.3 meV per GPa.", "The gap stays direct, so the least direct gap has nearly the same slope.", "The integral of the spin density's size, which is 0.55 μB per atom, changes by −0.10% when squeezed and by +0.09% when stretched, so d ln m/d ln V is 0.05.", "The remaining notes are on the crystal's structure and ground state.", "The crystal lies 49 meV per atom above another structure of this formula, one from OQMD in space group P321.", "In rougher runs, whose k-points may differ, another magnetic order lies only 2.6 meV per Mn above the one that is given, and has a gap in r²SCAN+U that is about 0.3 eV narrower."]}, "run_times": {"this_property": ["r²SCAN+U relaxation in a fixed cell, 5 runs (18 atoms, 196 k-points, spin-polarised): from 13 s to 27 s (both of those: 2 steps) on 16 vCPUs, summing to 1.7 min.", "r²SCAN+U single point with band energies, 3 runs (18 atoms, 196 k-points, spin-polarised): from 13 s (bands at 38 k-points) to 14 s (bands at 30 k-points) on 16 vCPUs (AMD EPYC), summing to 41 s.", "Together these used 38 vCPU-minutes."]}}